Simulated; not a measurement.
{"formula": "CsBa2Ta3O10", "space_group": "P4/mmm", "property": "point defect", "of": {"defect": "Cs on Ba's site"}, "method": {"name": "r²SCAN supercell at one k-point, searched from several starting structures in PBEsol, relaxed in VASP, given its energies by single points in our DFT code, corrected for its size, and set against HSE06's band edges", "program": "VASP 6.6.1 for the supercells' structures, with our DFT code for their energies, our DFT code for the band edges and the permittivity, and pydefect 0.10.1 for the correction", "known_error": "This sort of defect wasn't checked systematically, but donors' levels deeper than 0.1 eV were 0.4 eV from measured ones on average, and anion vacancies' 0.6 eV, and localised holes were up to 0.8 eV too deep; formation energies were 0.5 eV off for Schottky and Frenkel pairs, nearly all in halides, and a like calculation of neutral oxygen vacancies was 0.8 eV off. All those tests but the oxygen vacancies' had VASP's energies for the supercells, and not our DFT code's. The cells weren't relaxed again in our DFT code, which would usually change the energies only slightly. A capture's relaxation and emission peak are more sensitive to that."}, "notes": ["Charges from +1 to −1 were calculated, in a supercell of 128 atoms whose images lie 11.2 Å apart. There, at one mean-value k-point, away from Γ, VASP relaxed ten defect structures with PBEsol, and then, with r²SCAN, the best at each charge that the defect held. A relaxation stops, often at its first step in the second functional, once it is predicted to gain under 4 meV more in the first or 8 meV in the second, and that gain is counted. One that runs out of steps may have up to 50 meV left. The size correction (after Kumagai and Oba) uses a static permittivity of 15 to 35 by axis.", "Only the nearest neighbours are listed, so longer bonds may be left out. In such a compound of Ta, HSE06's gap may be too wide as well as too narrow, and the levels' depths err with it. The edges' error also passes into the formation energies of charged states, and of those with a shallow or localised carrier.", "The remaining notes are on the crystal's structure and ground state.", "The gap in r²SCAN is typically 20 to 30% too narrow, by our tests."], "caution": "Some of these results are doubtful; see the notes after them.", "structure": {"cell": {"a": 3.963, "c": 15.901}, "sites": [["Cs", "1a", 0, 0, 0], ["Ba", "2g", 0, 0, 0.3566], ["Ta", "1d", 0.5, 0.5, 0.5], ["Ta", "2h", 0.5, 0.5, 0.2109], ["O", "2e", 0, 0.5, 0.5], ["O", "2h", 0.5, 0.5, 0.1001], ["O", "2h", 0.5, 0.5, 0.376], ["O", "4i", 0, 0.5, 0.2357]], "relaxed_in": "r²SCAN", "starting_structure": "a calculated one, made by putting other elements into a structure from the Materials Project or the Crystallography Open Database and relaxing it with the learned potential PET-OMat"}, "values": {"host_band_gap_eV": 3.38, "stable_charges": null, "transition_levels": [{"charges": "0/-1", "above_valence_band_eV": null, "below_conduction_band_eV": null}], "formation_energy_with_fermi_level_at_valence_band_top_eV": {"+1": null, "0": 2.46, "-1": 3.2}, "formation_energy_with_fermi_level_in_mid_gap_eV": 1.51, "growth_for_these_energies": {"favours_the_defect": "most", "chemical_potentials_from_elements_at_0_K_eV": {"Cs": -2.31, "Ba": -5.71}, "in_equilibrium_with": ["O₂ gas at 1000 K and 1 bar", "solid Cs₃Ta₅O₁₄ from the Materials Project", "solid Cs₂BaTa₂O₇ from Alexandria"]}, "opposite_growth": {"chemical_potentials_from_elements_at_0_K_eV": {"Cs": -0.67, "Ba": -2.23}, "in_equilibrium_with": ["elemental Ta", "solid Ba₅Ta₄O₁₅ from the Materials Project", "solid Ba₃Ta₅O₁₅ from the Materials Project"], "adds_to_formation_energy_eV": 1.85}, "unpaired_electrons": {"0": 1, "-1": 0}, "capture_of_a_carrier": {"charge_before": 0, "captures": "electron", "zero_phonon_line_eV": 2.64, "relaxation_energy_eV": 1.18, "mean_phonon_energy_meV": 50, "huang_rhys_factor": 23.6, "classical_barrier_to_nonradiative_capture_eV": 0.45, "emission_peak_if_radiative_eV": 1.46, "emission_width_at_300_K_eV": 0.66}}, "ground_state": {"method": "r²SCAN", "program": "our DFT code", "energy_above_hull_meV_per_atom": 0, "magnetic_order": "none"}, "notes_on_the_results": {"notes": ["Aligned by the mean electrostatic potential, HSE06's valence-band top lies 0.73 eV below r²SCAN's, and its conduction-band bottom 0.22 eV above r²SCAN's, whose gap is 2.43 eV with the supercell's settings. These values leave out spin–orbit coupling, which hardly changes the ground state's gap. Unless it is said below, a deep level stays put while those edges move, so its depth changes by that edge's shift.", "The formation energies and levels are from single points in our DFT code with r²SCAN, at the same k-point, on the structures that VASP relaxed: the perfect cell's and the defect's at charges of +1, 0 and −1, and also as the trapped hole distorts it. The elements' energies are our DFT code's too, as the chemical potentials are. The structures, the spins, the orbitals that decide which states count and the relaxation that follows a capture are VASP's. So are r²SCAN's own gap and band edges above, and the energy by which the perfect crystal traps a carrier, which therefore compares only roughly with the energies here.", "At the level (0/−1) the hole is localised on a single O (one with 3 Ba, 1 Cs and 2 Ta neighbours). Its energy is taken from the orbital that it empties, in the distorted cell with that orbital filled, since r²SCAN would spread it out, and moves with the valence-band top from r²SCAN to HSE06. It isn't known whether the defect can turn positive, since no starting structure put a second hole into the first one's distortion.", "At a charge of −1, it has 12 O at 2.91 to 3.08 Å, where Ba had 12 O at 2.76 to 3.02 Å. At a charge of 0 the defect has the localised hole. 75% of its orbital is on one O, with 6% on one Cs nearby. The O's 2 bonds to Ta, of 1.95 to 2.76 Å, change by between −0.10 and +0.29 Å, its 3 bonds to Ba, of 2.74 to 2.80 Å, lengthen by between 0.02 and 0.10 Å, and its bond to Cs, of 2.91 Å, shortens by 0.13 Å.", "At a charge of +1 it or the atoms near it can rearrange, but the best such structure that was found didn't come out stable: it has 12 O at 2.85 to 3.06 Å, where Ba had 12 O at 2.76 to 3.02 Å, and one O atom has moved 1.5 Å off its site, and two O have formed a bond of 1.52 Å.", "At a charge of 0 the defect can capture an electron from the conduction-band bottom, which frees 2.64 eV. The atoms then move, by 3.2 amu^½ Å in mass-weighted distance, and give 1.18 eV to phonons, so the emission peaks at 1.46 eV. Of that relaxation, 0.30 eV is the correction for the cell's size, mostly for the ions' polarisation beyond it. The motion and its forces are only those within the cell. By the forces that set off that motion, the phonons' mean energy is 50 meV, and so the Huang–Rhys factor is 24. That makes the band 0.57 eV wide at half its height in the cold, and 0.66 eV at 300 K. The two states' parabolas cross 0.45 eV up, which is the classical barrier to capture without light. Any error in HSE06's gap passes into these energies. Stiff modes rule the phonons' mean energy, so the Huang–Rhys factor is a lower bound. In our tests in GaN, this method's emission peaks were 0.15 to 0.9 eV too low.", "By this method a hole also traps itself in the perfect crystal, by 0.51 eV, so no more than the rest of its depth binds it to the defect.", "O₂ is taken as no richer than at 1000 K and 1 bar, and all else is at 0 K. With the Fermi level less than 0.18 eV below the conduction-band bottom its energy is below zero, so it would form until it had pushed the Fermi level back.", "With two or more holes, this defect may have a lower structure than the search found, since two O atoms can then bond, and not every pair was tried. So the values that this is likeliest to change aren't given, and the others are for the structures that were found."]}, "run_times": {"this_property": ["Our DFT code, HSE06 single point with band energies (16 atoms, 36 k-points, bands at 3 k-points): 77 s on 16 vCPUs (Intel Xeon).", "Our DFT code, r²SCAN single point with band energies (16 atoms, 98 k-points, bands at 4 k-points): 19 s on 4 vCPUs (Intel Xeon).", "Our DFT code, r²SCAN DFPT Γ-point phonons, permittivity and Born charges with their ground state (16 atoms, 64 k-points, further k-points of its own for the field's response): 50 s on 16 vCPUs (Intel Xeon).", "pydefect, finite-size charge corrections, 18 runs: 2 to 5 s each on 4 vCPUs, summing to 65 s.", "Our DFT code, r²SCAN single point, 5 runs (128 atoms, 1 k-point): from 88 s (charged cell) to 4.2 min (spin-polarised) on 4 vCPUs (Intel Xeon), summing to 12 min.", "Our DFT code, r²SCAN single point with band energies (16 atoms, 98 k-points, bands at 18 k-points): 29 s on 4 vCPUs (Intel Xeon).", "Its runs, timed or not, include those on the perfect crystal, and any on an element, but not those behind its hull of competing phases."]}}